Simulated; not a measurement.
{"formula": "CeHCl5", "space_group": "C2/c", "property": "electric field gradients and quadrupole couplings", "method": {"name": "r²SCAN+rVV10", "program": "dft", "known_error": "In our tests on 74 crystals, 83 quadrupole couplings of various elements lay typically 10% from the measured ones, and within 25% four times in five, though small ones can be far off."}, "notes": ["The gradients are for atoms at rest. Vzz is the tensor's principal value of largest size. A coupling is the size of eQVzz/h, for the isotope's tabulated quadrupole moment Q (Stone, IAEA, INDC(NDS)-0833, 2021). A site's number counts its element's sites in the structure's order.", "Spin–orbit coupling is left out, which can move the gradients at and beside Ce. In our tests it moved some heavy elements' by next to nothing, and Bi's in Bi₂Se₃ by over half.", "Our tests had no ²H.", "The remaining notes are on the crystal's structure and ground state.", "The gap of a halide in r²SCAN+rVV10 is typically 25 to 35% too narrow, by our tests."], "values": {"sites": {"Ce": {"Vzz_1e21_V_per_m2": -17.3, "asymmetry": 0.5}, "H": {"Vzz_1e21_V_per_m2": 0.61, "asymmetry": 0.08, "isotope": "2H", "quadrupole_coupling_size_MHz": 0.042, "highest_NQR_line_MHz": 0.032}, "Cl1": {"Vzz_1e21_V_per_m2": 5.19, "asymmetry": 0.32, "Vzz_axis": "at 28° to its shortest bond (to Ce)", "isotope": "35Cl", "quadrupole_coupling_size_MHz": 10.3, "highest_NQR_line_MHz": 5.21}, "Cl2": {"Vzz_1e21_V_per_m2": 12.5, "asymmetry": 0.62, "Vzz_axis": "towards a neighbouring H", "isotope": "35Cl", "quadrupole_coupling_size_MHz": 24.6, "highest_NQR_line_MHz": 13.1}, "Cl3": {"Vzz_1e21_V_per_m2": 3.46, "asymmetry": 0.19, "Vzz_axis": "towards a neighbouring Ce", "isotope": "35Cl", "quadrupole_coupling_size_MHz": 6.83, "highest_NQR_line_MHz": 3.44}}}, "structure": {"cell": {"a": 6.794, "b": 12.458, "c": 9.074, "beta": 107.04}, "sites": [["Ce", "4c", 0.25, 0.25, 0], ["H", "4e", 0, 0.1451, 0.25], ["Cl", "4e", 0, 0.6481, 0.25], ["Cl", "8f", 0.0578, 0.1409, 0.4289], ["Cl", "8f", 0.208, 0.401, 0.1699]], "relaxed_in": "r²SCAN+rVV10", "starting_structure": "a calculated one from the Alexandria database"}, "ground_state": {"method": "r²SCAN+rVV10", "program": "dft", "energy_above_hull_meV_per_atom": 85, "magnetic_order": "none"}, "notes_on_the_results": {"notes": ["By Löwdin's projections, Cl1's p orbital along the axis of Vzz holds 1.70 electrons, and the two across it 1.82 each on average; Cl2's p orbital along the axis of Vzz holds 1.59 electrons, and the two across it 1.85 each on average; Cl3's p orbital along the axis of Vzz holds 1.68 electrons, and the two across it 1.80 each on average. These counts move charge from anions to cations, so they compare only between sites with like neighbours, and to about 0.03 electron. In our tests such counts followed large changes of a gradient, but not always those of about 10%."]}, "run_times": {"this_property": ["r²SCAN+rVV10 single point with electric field gradients (14 atoms, 96 k-points): 48 s on 16 vCPUs (Intel Xeon).", "r²SCAN+rVV10 single point (14 atoms, 96 k-points): 54 s on 16 vCPUs (Intel Xeon).", "Together these used 27 vCPU-minutes."]}}